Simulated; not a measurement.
{"formula": "Bi2MgO4", "space_group": "C2/m", "property": "point defect", "of": {"defect": "O vacancy", "site": ["O", "4i", 0.3779, 0, 0.5502]}, "method": {"name": "HSE06 supercell at one k-point, with the atoms held where r²SCAN left them after a search in PBEsol, and corrected for its size", "program": "VASP 6.6.1, with our DFT code for the band gap and the permittivities, and pydefect 0.10.1 for the correction", "known_error": "Seven anion vacancies' levels were 0.5 eV from measured ones on average."}, "notes": ["In such a compound of Bi, HSE06's gap may be too wide as well as too narrow, and the levels' depths err with it."], "caution": "Some of these results are doubtful; see the notes after them.", "structure": {"cell": {"a": 10.306, "b": 3.365, "c": 6.701, "beta": 115.17}, "sites": [["Bi", "4i", 0.2051, 0, 0.2265], ["Mg", "2c", 0, 0, 0.5], ["O", "4i", 0.1679, 0, 0.8056], ["O", "4i", 0.3779, 0, 0.5502]], "relaxed_in": "r²SCAN", "starting_structure": "a calculated one from the Materials Project"}, "values": {"host_band_gap_eV": 3.23, "stable_charges": [2, 0], "further_charges_may_be_stable": true, "transition_levels": [{"charges": "+2/0", "above_valence_band_eV": 2.55, "below_conduction_band_eV": 0.68}]}, "ground_state": {"method": "r²SCAN", "program": "our DFT code", "energy_above_hull_meV_per_atom": 49, "magnetic_order": "none"}, "notes_on_the_results": {"notes": ["Charges from +2 to 0 were calculated, in a supercell of 56 atoms whose images lie 9.5 Å apart. There, at one mean-value k-point, away from Γ, VASP relaxed seven defect structures with PBEsol, and then, with r²SCAN, the best at each charge that the defect held. A relaxation stops, often at its first step in the second functional, once it is predicted to gain under 4 meV more in the first or 8 meV in the second, and that gain is counted. One that runs out of steps may have up to 50 meV left. The size correction (after Kumagai and Oba) uses a static permittivity of 8 to 42 by axis. Of two sites it is on the one that is lowest at a charge of +2, by 0.42 eV in PBEsol. Its other charges were started only there, and on another site its levels may differ.", "VASP then ran HSE06 on four of the defect's structures and on the perfect cell, with the atoms held. Those are the states that were stable in r²SCAN or might become so, and the hybrid hasn't tested any other charge. The valence-band top is the perfect cell's highest level, moved by r²SCAN's step from its k-point to the true top, and the gap of 3.2 eV is HSE06's by our DFT code. These values leave out spin–orbit coupling, which narrows the ground state's gap by 0.08 eV.", "As the Fermi level rises through the gap, the defect's charge goes from +2 to 0. (+2/0) lies 2.55 eV above the valence-band top and 0.68 eV below the conduction-band bottom. It takes more than one electron at once (negative U), and there the charge +1 lies 0.28 eV higher. No negative state was found to be stable in the gap.", "Counting from the valence-band top, the study from r²SCAN's energies, in the same gap, has (+2/0) at 2.52 eV.", "At a charge of +2, its nearest Bi (at first 2.14 Å away) moves about 0.5 Å outwards, and its 2 nearest Mg (at first 2.21 Å away) move about 0.25 Å outwards. At a charge of 0, its nearest Bi (at first 2.14 Å away) moves about 0.3 Å inwards, and its 2 nearest Mg (at first 2.21 Å away) move about 0.25 Å outwards.", "No run was made at a negative charge, since the search stops where PBEsol shows no level of the defect's own for more electrons, so such a state isn't ruled out.", "The remaining notes are on the crystal's structure and ground state.", "The crystal's relaxation began in space group C2/m with 14 atoms in the primitive cell, and ended within 0.03 Å of a smaller cell in that group.", "Another structure of this formula, one built by analogy with a form of MgSb₂O₄, in space group P4_2/mbc, lies 39 meV per atom below the crystal.", "Without spin–orbit coupling, a wide gap in r²SCAN of an oxide of Bi is typically within about 10% of the measured edge of absorption."]}, "run_times": {"this_property": ["Our DFT code, r²SCAN single point, 2 runs (7 atoms): 7 s (108 k-points) and 19 s (450 k-points) on 4 vCPUs.", "Our DFT code, HSE06 single point with band energies (7 atoms, 108 k-points, bands at 3 k-points): 45 s on 16 vCPUs (Intel Xeon).", "Our DFT code, r²SCAN single point with band energies (7 atoms, 225 k-points, bands at 4 k-points): 9 s on 4 vCPUs (Intel Xeon Platinum 8488C).", "Our DFT code, r²SCAN DFPT Γ-point phonons, permittivity and Born charges with their ground state (7 atoms, 108 k-points, further k-points of its own for the field's response): 13 s on 16 vCPUs (AMD EPYC).", "pydefect, finite-size charge corrections, 17 runs: 2 to 5 s each on 4 vCPUs, summing to 59 s.", "Its runs, timed or not, include those on the perfect crystal, and the semilocal search for the defect's structures."]}}